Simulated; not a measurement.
{"formula": "HfHSBr", "space_group": "R3m", "property": "band gap", "method": {"name": "HSE06, without phonons or spin–orbit coupling, but for the values that name the coupling", "program": "dft", "known_error": "In our tests on 150 semiconductors to which it gave 1 to 4 eV, HSE06 missed the measured gap by 0.3 eV on average, and was up to about 1 eV too narrow in ionic ones."}, "notes": ["HSE06's band edges were sought on its k-mesh, at points where the ground state's bands lie at or near their edges, and where its own levels pointed to a narrower gap. So a place that symmetry doesn't fix is usually taken from those bands, and is only rough.", "The change that spin–orbit coupling makes to the gap is from HSE06 made self-consistent with it.", "In our tests on 16 gaps under 4 eV, HSE06 with the coupling was 0.2 eV narrower than measured on average, and it can be 1 eV narrower in an ionic crystal.", "Coordinates of k are in the reciprocal axes of the conventional cell."], "values": {"band_gap_eV": 3.08, "gap_type": "indirect", "valence_top_at": "near k = (0.08, 0, 1.5)", "conduction_bottom_at": "near k = (0.19, 0, 0.11)", "least_direct_gap_eV": 3.32, "least_direct_gap_at": "near k = (0.14, 0, 0.25)", "band_gap_with_spin_orbit_eV": 2.98, "least_direct_gap_with_spin_orbit_eV": 3.21}, "structure": {"cell": {"a": 3.514, "c": 19.834}, "sites": [["Hf", "3a", 0, 0, 0], ["H", "3a", 0, 0, 0.3407], ["S", "3a", 0, 0, 0.5887], ["Br", "3a", 0, 0, 0.7649]], "relaxed_in": "r²SCAN+rVV10", "starting_structure": "a calculated one from the Alexandria database"}, "ground_state": {"method": "r²SCAN+rVV10", "program": "dft", "energy_above_hull_meV_per_atom": 0, "band_gap_eV": 2.53, "band_gap_with_spin_orbit_eV": 2.42, "magnetic_order": "none"}, "run_times": {"this_property": ["HSE06 single point with band energies, 2 runs (4 atoms): 10 s (50 k-points, bands at 4 k-points) and 15 s (196 k-points, bands at 3 k-points) on 16 vCPUs (AMD EPYC).", "HSE06+SOC single point with band energies (4 atoms, 50 k-points, bands at 4 k-points): 35 s on 16 vCPUs (AMD EPYC).", "Together these used 16 vCPU-minutes."]}}